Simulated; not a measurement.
{"formula": "TiIr2Ga2", "space_group": "Pmmn", "property": "plasma frequency and Fermi velocity", "method": {"name": "r²SCAN", "program": "The DFT code and BoltzTraP2 26.3.1", "known_error": "In our tests on 28 metals, its plasma frequencies missed the measured ones by 13% in the median and were mostly too high, most of all in the magnets Fe and FeSn, at 1.7 and 2.6 times the measured."}, "notes": ["BoltzTraP2 interpolated the bands from 216 irreducible k-points. The sums over the Fermi surface are at 300 K, without spin–orbit coupling. The plasma frequency is Drude's, unscreened. All electrons are taken to have one mean free path λ, which isn't calculated. Correlations that make electrons heavier are left out."], "structure": {"origin_choice": 2, "cell": {"a": 4.083, "b": 4.204, "c": 9.335}, "sites": [["Ti", "2a", 0.25, 0.25, 0.1792], ["Ir", "2b", 0.25, 0.75, 0.3356], ["Ir", "2b", 0.25, 0.75, 0.9957], ["Ga", "2a", 0.25, 0.25, 0.4958], ["Ga", "2a", 0.25, 0.25, 0.8242]], "relaxed_in": "r²SCAN", "starting_structure": "a calculated one from the Alexandria database"}, "values": {"plasma_frequency_eV": 3.51, "rms_fermi_velocity_1e5_m_per_s": 4.24, "resistivity_times_mean_free_path_1e-16_ohm_m2": 17.8, "lowest_plasma_frequency_eV": 2.68, "highest_plasma_frequency_eV": 3.9, "resistivity_times_mean_free_path_along_best_axis_1e-16_ohm_m2": 14.9, "resistivity_times_mean_free_path_along_worst_axis_1e-16_ohm_m2": 28.1}, "ground_state": {"method": "r²SCAN", "program": "dft", "energy_above_hull_meV_per_atom": 72, "magnetic_order": "none"}, "notes_on_the_results": {"notes": ["The plasma frequency is 3.90 eV along b, 3.82 along a and 2.68 along c, with a root mean square of 3.51. On their own k-mesh, these sums have 0.42 states per eV and atom at the Fermi level.", "The resistivity times λ is 14.9 × 10⁻¹⁶ Ω m² along b, 15.1 along a and 28.1 along c, with a harmonic mean of 17.8."]}, "run_times": {"this_property": ["r²SCAN single point with band energies, 3 runs (10 atoms, 294 k-points): from 6 s (bands at 216 k-points) to 23 s (bands at 320 k-points) on 16 vCPUs, summing to 41 s.", "BoltzTraP2, band interpolation and Boltzmann transport, 2 runs (10 atoms, 5 bands): 4 s (216 irreducible k-points) and 5 s (100 irreducible k-points) on 4 vCPUs (AMD EPYC).", "Together these used 12 vCPU-minutes."]}}